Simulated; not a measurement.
{"material": "amorphous Al₂Hf₂O₇ on AlGaAs₂", "family": "amorphous insulators on silicon, germanium and other cubic channels", "design": {"channel": "AlGaAs2", "host": "Hf", "guest": "Al", "share": 0.5, "nitrogen": 0}, "what": "one cell of amorphous Al₂Hf₂O₇", "formula": "Al20Hf20O70", "method": "Quenched from the melt with the learned potential PET-MAD, which also gave the vibrations, and relaxed with its cell in r²SCAN (our DFT code). The gap with vibrations is from one snapshot, so its difference from the gap at rest is noisy. A gap is at Γ. It passes over one filled level for every 20 anions, and up to as many empty ones that are spread over fewer than ten atoms. The optical permittivity is from r²SCAN in VASP.", "check_against_measurements": {"summary": "This method failed its check, against internal photoemission from one group on 12 channels and photoemission from seven groups on silicon. Between channels, a change in the insulator's conduction edge over the channel's valence edge was 0.68 eV off (root mean square), where 0.5 was allowed and predicting no change gives 0.70. A change of insulator was 0.69 eV off for electrons, against 0.64, and 0.87 for holes, against 0.92. Without silica, both were about twice as far off as predicting no change. Against internal photoemission, the conduction edges of insulators other than silica lay 0.5 eV too low on silicon, on average, and 0.5 eV too high on germanium. Barriers for holes were 0.7 eV too high on average, and Al₂O₃'s and HfO₂'s on silicon 0.9 to 2.3 eV too high. Nine of the alloy channels weren't compared, SiGe among them. The channel's gap, which the barrier for electrons subtracts, is unchecked, as are the density, the permittivity and the bonds.", "properties": {}}, "caveats": ["By our own rule, a cell is partly crystallised if its cations' strongest Bragg peak is over half a perfect crystal's. Glassy ones have 0.15 to 0.4 of it, and some lie between.", "The hybrid's gaps of these glasses can miss those of real films by about 2 eV either way. Silica's is 9.9 eV against a measured 8.9 (Afanas'ev and Stesmans, 2000)."], "quench_ps": 14.7, "partly_crystallised": false, "density_g_cm3": 6.527, "optical_permittivity_zz": 3.569, "gap_ev": {"r2scan": 4.743, "hse06": 5.82, "dielectric_dependent_pbe0": 6.867, "dielectric_dependent_pbe0_with_vibrations": 6.683}, "cations": {"Al": {"anions_around": 4.35, "median_bond_angstrom": 1.793}, "Hf": {"anions_around": 6.65, "median_bond_angstrom": 2.139}}, "largest_force_left_ev_angstrom": 0.046, "structure_from_learned_potential": {"lattice_angstrom": [[10.991, 0.0, 0.0], [0.0, 10.991, 0.0], [0.0, 0.0, 10.991]], "sites_fractional": [["Al", 0.1361, 0.9908, 0.7273], ["O", 0.4941, 0.3355, 0.2952], ["O", 0.287, 0.9696, 0.6879], ["Hf", 0.5353, 0.3613, 0.4867], ["O", 0.6627, 0.0729, 0.968], ["Hf", 0.7334, 0.8661, 0.3512], ["O", 0.0309, 0.0569, 0.626], ["O", 0.261, 0.7887, 0.5281], ["Hf", 0.2431, 0.7274, 0.7659], ["O", 0.7484, 0.6722, 0.0808], ["O", 0.2175, 0.6919, 0.1315], ["O", 0.0999, 0.6624, 0.3728], ["O", 0.3886, 0.2278, 0.4789], ["Hf", 0.0026, 0.499, 0.6686], ["O", 0.0491, 0.3471, 0.5708], ["Al", 0.6204, 0.0168, 0.1049], ["O", 0.8687, 0.2229, 0.3586], ["Hf", 0.5531, 0.3719, 0.8555], ["O", 0.4819, 0.7143, 0.1517], ["O", 0.4468, 0.0133, 0.5164], ["Hf", 0.1312, 0.5354, 0.2377], ["O", 0.6469, 0.2325, 0.763], ["O", 0.6827, 0.4658, 0.7671], ["Hf", 0.7399, 0.6136, 0.8694], ["O", 0.3769, 0.6299, 0.6753], ["Al", 0.7872, 0.1655, 0.475], ["O", 0.8058, 0.001, 0.4655], ["Al", 0.6136, 0.0861, 0.8218], ["O", 0.0165, 0.7512, 0.9664], ["Hf", 0.381, 0.118, 0.6559], ["O", 0.087, 0.8376, 0.7449], ["O", 0.8911, 0.8759, 0.263], ["Hf", 0.2215, 0.4156, 0.9409], ["Al", 0.1097, 0.7314, 0.5166], ["Hf", 0.2012, 0.2926, 0.4859], ["O", 0.2362, 0.2444, 0.9874], ["Al", 0.0212, 0.5892, 0.9452], ["Al", 0.3639, 0.4681, 0.6855], ["O", 0.9347, 0.6255, 0.7974], ["O", 0.4359, 0.7764, 0.3799], ["O", 0.4621, 0.9736, 0.1031], ["O", 0.8892, 0.5742, 0.5546], ["Al", 0.9454, 0.2816, 0.2408], ["O", 0.208, 0.3705, 0.3049], ["O", 0.9745, 0.4451, 0.2756], ["Hf", 0.6352, 0.3124, 0.1396], ["Al", 0.3584, 0.8966, 0.4587], ["O", 0.0933, 0.4883, 0.0571], ["O", 0.6462, 0.4936, 0.1878], ["O", 0.9678, 0.6778, 0.1851], ["Al", 0.701, 0.8472, 0.6688], ["Al", 0.93, 0.9546, 0.5589], ["O", 0.1539, 0.1374, 0.4073], ["Al", 0.3473, 0.3457, 0.222], ["O", 0.6244, 0.194, 0.4574], ["O", 0.3736, 0.4401, 0.8433], ["Al", 0.7536, 0.33, 0.6836], ["O", 0.0493, 0.1785, 0.1633], ["O", 0.4852, 0.2836, 0.0298], ["O", 0.537, 0.5517, 0.4753], ["O", 0.3056, 0.4545, 0.5341], ["Hf", 0.864, 0.8322, 0.0752], ["Hf", 0.8318, 0.5486, 0.2048], ["O", 0.955, 0.2283, 0.9303], ["O", 0.48, 0.3575, 0.6652], ["O", 0.8024, 0.7977, 0.8963], ["O", 0.6177, 0.1446, 0.2072], ["O", 0.102, 0.0913, 0.843], ["Hf", 0.1814, 0.0693, 0.2482], ["Al", 0.8574, 0.3484, 0.9673], ["O", 0.3426, 0.1797, 0.2083], ["O", 0.9875, 0.9647, 0.0295], ["O", 0.2273, 0.2119, 0.6558], ["O", 0.1743, 0.5991, 0.8696], ["O", 0.7055, 0.8919, 0.1466], ["Hf", 0.7172, 0.6069, 0.5276], ["O", 0.2777, 0.8246, 0.9128], ["Al", 0.0199, 0.7926, 0.3065], ["Al", 0.4575, 0.8673, 0.2365], ["O", 0.8625, 0.8713, 0.6791], ["Al", 0.9384, 0.7926, 0.803], ["O", 0.127, 0.8923, 0.2348], ["Al", 0.3534, 0.6197, 0.1629], ["O", 0.8891, 0.3734, 0.765], ["O", 0.6969, 0.3385, 0.9677], ["O", 0.6175, 0.967, 0.7214], ["O", 0.2142, 0.0286, 0.0564], ["Hf", 0.1581, 0.8471, 0.0451], ["O", 0.8307, 0.3349, 0.1381], ["O", 0.6825, 0.7957, 0.5133], ["Hf", 0.3728, 0.6289, 0.4739], ["O", 0.5741, 0.9506, 0.3189], ["O", 0.5776, 0.5631, 0.9492], ["O", 0.445, 0.1244, 0.8355], ["O", 0.3413, 0.9718, 0.3136], ["Hf", 0.3736, 0.1282, 0.0128], ["O", 0.6899, 0.6883, 0.7062], ["O", 0.317, 0.5744, 0.3116], ["Al", 0.0564, 0.1172, 0.0008], ["O", 0.1294, 0.6267, 0.632], ["O", 0.8758, 0.5116, 0.9823], ["Al", 0.5997, 0.6191, 0.0965], ["O", 0.7053, 0.4058, 0.5415], ["O", 0.7631, 0.6569, 0.3436], ["O", 0.1137, 0.384, 0.7966], ["Hf", 0.0151, 0.2262, 0.7315], ["O", 0.0102, 0.8457, 0.4706], ["O", 0.3331, 0.4671, 0.1099], ["Hf", 0.4861, 0.1191, 0.3506], ["O", 0.8419, 0.2035, 0.6228]]}, "structure_after_r2scan": {"lattice_angstrom": [[11.283, 0.012, -0.006], [0.012, 10.79, 0.013], [-0.006, 0.013, 10.928]], "sites_fractional": [["Al", 0.1373, 0.9956, 0.7243], ["O", 0.4933, 0.3374, 0.2985], ["O", 0.2844, 0.9529, 0.6969], ["Hf", 0.5388, 0.3597, 0.4895], ["O", 0.6688, 0.0754, 0.9667], ["Hf", 0.7333, 0.8666, 0.3492], ["O", 0.0311, 0.0603, 0.624], ["O", 0.2571, 0.7865, 0.5147], ["Hf", 0.2409, 0.7367, 0.7647], ["O", 0.7448, 0.6729, 0.0757], ["O", 0.2175, 0.6904, 0.1379], ["O", 0.0935, 0.6595, 0.3666], ["O", 0.3969, 0.2258, 0.4862], ["Hf", 0.003, 0.4995, 0.6685], ["O", 0.0549, 0.3401, 0.5774], ["Al", 0.6217, 0.0171, 0.102], ["O", 0.8704, 0.2216, 0.3622], ["Hf", 0.5535, 0.3854, 0.8536], ["O", 0.479, 0.7112, 0.147], ["O", 0.4393, 0.0016, 0.5113], ["Hf", 0.1319, 0.5283, 0.2391], ["O", 0.6412, 0.2374, 0.7617], ["O", 0.6878, 0.473, 0.7626], ["Hf", 0.7446, 0.618, 0.8713], ["O", 0.3725, 0.6373, 0.6741], ["Al", 0.7843, 0.1664, 0.4765], ["O", 0.8058, 0.0004, 0.4684], ["Al", 0.6124, 0.0892, 0.8229], ["O", 0.017, 0.7523, 0.9669], ["Hf", 0.3856, 0.098, 0.6595], ["O", 0.0842, 0.8412, 0.7461], ["O", 0.8888, 0.8835, 0.2657], ["Hf", 0.2202, 0.4177, 0.9392], ["Al", 0.1109, 0.7291, 0.5099], ["Hf", 0.2079, 0.2855, 0.4979], ["O", 0.2376, 0.2433, 0.9841], ["Al", 0.0227, 0.5888, 0.9441], ["Al", 0.3632, 0.4736, 0.6881], ["O", 0.9346, 0.6259, 0.7974], ["O", 0.4344, 0.7713, 0.3721], ["O", 0.468, 0.9745, 0.0972], ["O", 0.8847, 0.568, 0.5575], ["Al", 0.941, 0.2795, 0.2401], ["O", 0.2068, 0.364, 0.3111], ["O", 0.9734, 0.4443, 0.2698], ["Hf", 0.635, 0.3128, 0.1333], ["Al", 0.3519, 0.8918, 0.4429], ["O", 0.0955, 0.4893, 0.0577], ["O", 0.6472, 0.4942, 0.1865], ["O", 0.9584, 0.6856, 0.1817], ["Al", 0.7046, 0.8545, 0.6654], ["Al", 0.931, 0.956, 0.5579], ["O", 0.1721, 0.126, 0.4153], ["Al", 0.3474, 0.3508, 0.2325], ["O", 0.625, 0.1886, 0.4562], ["O", 0.3706, 0.4433, 0.8453], ["Al", 0.7522, 0.3321, 0.6866], ["O", 0.0507, 0.1812, 0.1661], ["O", 0.4907, 0.2847, 0.021], ["O", 0.5389, 0.5535, 0.4778], ["O", 0.3026, 0.4536, 0.5393], ["Hf", 0.866, 0.836, 0.0766], ["Hf", 0.8311, 0.5491, 0.2005], ["O", 0.9505, 0.2246, 0.9342], ["O", 0.4858, 0.3758, 0.6671], ["O", 0.8082, 0.8031, 0.8969], ["O", 0.6156, 0.1452, 0.2062], ["O", 0.0987, 0.0918, 0.8438], ["Hf", 0.1839, 0.0727, 0.2478], ["Al", 0.8552, 0.349, 0.9637], ["O", 0.3455, 0.1837, 0.2076], ["O", 0.9901, 0.9668, 0.0332], ["O", 0.2408, 0.1985, 0.6614], ["O", 0.1701, 0.5999, 0.8648], ["O", 0.7078, 0.8928, 0.1467], ["Hf", 0.7165, 0.6061, 0.5323], ["O", 0.2745, 0.8205, 0.9191], ["Al", 0.014, 0.7962, 0.3059], ["Al", 0.4603, 0.8655, 0.2293], ["O", 0.8625, 0.876, 0.6796], ["Al", 0.94, 0.7963, 0.8032], ["O", 0.1228, 0.8953, 0.2381], ["Al", 0.3517, 0.6182, 0.1653], ["O", 0.885, 0.3737, 0.7713], ["O", 0.6984, 0.3473, 0.9634], ["O", 0.6155, 0.9724, 0.7164], ["O", 0.2162, 0.0277, 0.0579], ["Hf", 0.1552, 0.8454, 0.0487], ["O", 0.826, 0.3304, 0.1379], ["O", 0.6833, 0.7968, 0.5129], ["Hf", 0.3766, 0.6273, 0.474], ["O", 0.5731, 0.9468, 0.3167], ["O", 0.5784, 0.5675, 0.9446], ["O", 0.4471, 0.1138, 0.8379], ["O", 0.3429, 0.968, 0.299], ["Hf", 0.3737, 0.1302, 0.0133], ["O", 0.6949, 0.6953, 0.7086], ["O", 0.3185, 0.5643, 0.3138], ["Al", 0.0568, 0.1182, 0.0026], ["O", 0.1261, 0.6269, 0.6293], ["O", 0.8804, 0.5132, 0.9873], ["Al", 0.5994, 0.6203, 0.0941], ["O", 0.7059, 0.4016, 0.5398], ["O", 0.7632, 0.6577, 0.3432], ["O", 0.1058, 0.3799, 0.8025], ["Hf", 0.0044, 0.2244, 0.7375], ["O", 0.0091, 0.8442, 0.4711], ["O", 0.3307, 0.4636, 0.1103], ["Hf", 0.4874, 0.118, 0.35], ["O", 0.8378, 0.2025, 0.6267]]}, "run_times": ["r²SCAN and HSE06 on the channel's crystal in our DFT code (8 atoms): 41 s on 16 vCPUs (AMD EPYC).", "melt, quench and vibrations of the glass with PET-MAD, 6 runs (110 atoms): 1,183 to 3,055 s each on 4 vCPUs (AMD EPYC, Intel Xeon).", "r²SCAN relaxation of the glass in our DFT code, 6 runs (110 atoms): 103 to 421 s each on 16 vCPUs (AMD EPYC, Intel Xeon).", "levels of the glass in our DFT code, once with HSE06 and twice with dielectric-dependent PBE0, 6 runs (110 atoms): 289 to 497 s each on 16 vCPUs (AMD EPYC).", "melt and quench of the insulator on the channel with PET-MAD, 10 runs (243 atoms): 685 to 2,517 s each on 16 vCPUs (AMD EPYC, Intel Xeon).", "r²SCAN relaxation of the stack in our DFT code, 10 runs (243 atoms): 217 to 329 s each on 16 vCPUs (AMD EPYC)."]}